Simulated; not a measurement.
{"material": "GaN with Hf on 18.8% of the cation sites and compensating vacancies on 6.25% of the cation sites, stress-free", "series": ["Wurtzites with 9 Hf on cation sites and 3 cation vacancies, in a cell of 48 formula units, stress-free: the host changes", "GaN with 3n Hf on cation sites and n cation vacancies, in a cell of 48 formula units, stress-free: the number n changes", "GaN with 9 X on cation sites and 3 cation vacancies, in a cell of 48 formula units, stress-free: the element X changes"], "method": "Plane-wave PAW DFT in our DFT code, with static nuclei, in a neutral periodic cell of 48 formula units, Ga36Hf9N48. Structures were searched with the learned potential PET-MAD, which also proposed the steps, and relaxed on r²SCAN+rVV10's forces at the k-point (¼, ¼, ¼). Values in r²SCAN, PBEsol and LDA are each relaxed again in that functional, on its own lattice, and HSE06's are single points on the r²SCAN+rVV10 structures. Energies, gaps and charges are taken on four k-points that include Γ, after a search for lower electronic states, which also tries spin in the main method, and in the others if the gap is narrow. A gap is between the last filled and the first empty level there, a defect's included. The smooth cutoff is centred at 570 eV, or 510 eV in HSE06. The cell's size and c/a are free, and it keeps its hexagonal shape. The cations are in one fixed quasi-random arrangement. Coordinations are Hoppe's effective ones, with their weighted bond lengths. The dopants' and vacancies' sites aren't searched again in the reversed state, so it can differ in energy. Uniform reversal is a climbing elastic band on which the columns of atoms along c are held in step. The atoms are otherwise free. A barrier is its top over the starting state. That top wasn't tested for a second unstable direction, so a lower way may lie beside it. The polarisation is half the charge that a reversal moves along c, by Berry phases. Those phases, and the images' and the reversed state's energies, are at (¼, ¼, ¼). The steepest slope is the field along c at which the band's own path would run downhill throughout. Nothing is relaxed in a field, so it only estimates the intrinsic coercive field. Real films switch by nuclei and moving walls, at lower fields. The free path holds no atoms, and its barrier depends on the cell's size. It was searched with PET-MAD, on which its way between the saddles rests. The other methods have only the saddle that is highest in the main one.", "known_errors": ["The checks against measurements give mean differences, for r²SCAN+rVV10 unless another method is named. Our marks were set beforehand. A value's is in brackets, and changes between compositions or stresses have to be within 50% of their size, with 80% going the right way.", "The polarisation, against the remanent one of AlScN, AlBN, AlYN, AlGdN, GaScN and ZnMgO films: 7% off on 15 values (mark 10%); the changes are 37% off; 6 of 6 go the right way. This met our marks.", "The steepest slope of a uniform reversal's energy against its polarisation, in stress-free cells, against alloy films' coercive fields: 4.0 times as large on 9 values (mark 50%). This missed our marks. In clamped AlScN it's 6 times. Films switch by nuclei and moving walls.", "That slope's relative changes, against those of coercive fields: the changes are 39% off; 12 of 14 go the right way. This met our marks.", "Barriers have no measured values. Other dopants weren't checked, nor the effects of vacancies.", "VASP's r²SCAN+rVV10 differs by 1% on 6 barriers (of 228 meV per formula unit on average).", "In undoped crystals, on 24 barriers (of 409 meV per formula unit on average), the differences from the RPA are 3% for r²SCAN+rVV10, 4% for r²SCAN, 8% for PBEsol, 4% for LDA and 2% for HSE06.", "The free path is searched twice, the second time harder, and the lower sound one is kept. ", "Our DFT code warns that the Berry phases' mesh is coarse, but 2×2×4 k-points changed 7 polarisations by 0.2% at most.", "Another quasi-random arrangement of the dopants changed 12 uniform barriers by 4% on average, and 19 meV per formula unit at most."], "doubts": ["Some of these results are doubtful; see the notes after them."], "starting_state": {"r²SCAN+rVV10": {"a_A": 3.262, "c_A": 5.153, "c_over_a": 1.58, "mean_u": 0.3948, "least_and_most_buckling_of_a_column_A": [0.06, 0.66], "volume_per_cation_site_A3": 23.74, "by_element": {"Ga": {"coordination": 3.9, "bond_A": 1.948, "bader_charge_e": 1.66}, "Hf": {"coordination": 4.0, "bond_A": 2.05, "bader_charge_e": 2.36}, "N": {"coordination": 3.7, "bond_A": 1.965, "bader_charge_e": -1.69}}}, "gap_eV": {"r²SCAN+rVV10": 1.29, "HSE06": 2.13}}, "uniform_reversal": {"by the layered hexagonal structure": {"motion": "Each buckled layer flattens, and buckles the other way.", "barrier_meV_per_formula_unit": {"r²SCAN+rVV10": 237.0, "r²SCAN": 245.4, "PBEsol": 220.5, "HSE06": 239.7}, "polarisation_uC_per_cm2": {"r²SCAN+rVV10": 110.1, "r²SCAN": 109.8, "PBEsol": 109.6}, "steepest_slope_as_a_field_there_and_back_MV_per_cm": {"r²SCAN+rVV10": [25.8, 27.7], "r²SCAN": [26.3, 28.8], "PBEsol": [24.2, 26.1]}, "reversed_state's_energy_meV_per_formula_unit": {"r²SCAN+rVV10": -2.4, "r²SCAN": -3.9, "PBEsol": -3.5}, "r²SCAN+rVV10": {"anions'_mean_travel_against_the_cations_A": 1.107, "effective_charge_of_an_anion_over_that_travel_e": -2.95, "images": {"charge_switched_uC_per_cm2": [0.0, 5.1, 12.6, 25.0, 46.1, 76.2, 110.7, 146.4, 176.1, 195.9, 207.9, 215.3, 220.1], "energy_meV_per_formula_unit": [0.0, 10.1, 38.7, 83.9, 145.5, 209.2, 236.8, 207.8, 144.8, 85.2, 38.9, 8.4, -2.4], "largest_force_left_eV_per_A": 0.05}}, "top": {"r²SCAN+rVV10": {"a_A": 3.386, "c_A": 4.649, "c_over_a": 1.373, "mean_u": 0.5015, "least_and_most_buckling_of_a_column_A": [-0.14, 0.07], "volume_per_cation_site_A3": 23.07, "by_element": {"Ga": {"coordination": 3.8, "bond_A": 1.965, "bader_charge_e": 1.69}, "Hf": {"coordination": 4.3, "bond_A": 2.069, "bader_charge_e": 2.37}, "N": {"coordination": 3.7, "bond_A": 1.987, "bader_charge_e": -1.71}}}, "gap_eV": {"r²SCAN+rVV10": 1.89, "HSE06": 2.68}}}}, "lowest_free_path_found": {"search": "PET-MAD relaxed 10 paths, towards 1 reversed state. The one that was kept, by its r²SCAN+rVV10 top, began as the route by the layered hexagonal structure, taken by single columns. It has 17 high summits in PET-MAD, of which r²SCAN+rVV10 refined 1.", "barrier_meV_per_formula_unit": {"r²SCAN+rVV10": 69.5, "r²SCAN": 63.3, "PBEsol": 63.9, "LDA": 70.4, "HSE06": 59.7}, "r²SCAN+rVV10": {"barrier_eV_per_cell": 3.34, "barrier_over_the_lowest_uniform_one": 0.29, "columns_at_the_top": {"under a fifth of the way": 9, "on their way": 2, "over four fifths of the way": 13}}, "top": {"r²SCAN+rVV10": {"a_A": 3.266, "c_A": 5.266, "c_over_a": 1.612, "mean_u": 0.5236, "least_and_most_buckling_of_a_column_A": [-0.71, 0.72], "volume_per_cation_site_A3": 24.33, "by_element": {"Ga": {"coordination": 3.9, "bond_A": 1.944, "bader_charge_e": 1.66}, "Hf": {"coordination": 4.0, "bond_A": 2.046, "bader_charge_e": 2.36}, "N": {"coordination": 3.6, "bond_A": 1.961, "bader_charge_e": -1.69}}}, "gap_eV": {"r²SCAN+rVV10": 1.37, "HSE06": 2.2}}}, "changes": {"from": "GaN, stress-free", "the barrier to uniform reversal by the layered hexagonal structure, in meV per formula unit": {"r²SCAN+rVV10": -253.2, "r²SCAN": -250.0, "PBEsol": -247.6, "HSE06": -250.0, "methods_agree_on_the_sign": "yes among these, but there is no value in LDA"}, "the barrier on the lowest free path found, in meV per formula unit": {"r²SCAN+rVV10": -56.7, "r²SCAN": -56.7, "PBEsol": -54.6, "LDA": -56.2, "HSE06": -56.7, "methods_agree_on_the_sign": "yes"}, "the polarisation that reverses by the layered hexagonal structure, in μC/cm²": {"r²SCAN+rVV10": -24.1, "r²SCAN": -23.7, "PBEsol": -24.1, "methods_agree_on_the_sign": "yes among these, but there is no value in LDA"}}, "r²SCAN+rVV10_structure_at_the_top_by_the_layered_hexagonal_structure": {"cell_A": [[10.157, 0.0, 0.0], [0.0, 11.728, 0.0], [0.0, 0.0, 9.297]], "fractional_positions": {"Ga": "0.9932 0.0046 0.9678; 0.1599 0.2510 0.9703; 0.9987 0.1616 0.2261; 0.1604 0.4141 0.2152; 0.0003 0.9973 0.4771; 0.1587 0.2516 0.4749; 0.9982 0.1654 0.7190; 0.1614 0.4134 0.7272; 0.9969 0.4982 0.9645; 0.0105 0.6723 0.1888; 0.1577 0.9129 0.1939; 0.9970 0.5056 0.4795; 0.1606 0.7502 0.4723; 0.0072 0.6699 0.7519; 0.1570 0.9110 0.7501; 0.5035 0.2626 0.0153; 0.3268 0.1683 0.2262; 0.5035 0.2577 0.4352; 0.3347 0.1715 0.7200; 0.3339 0.4891 0.9776; 0.4997 0.9171 0.2044; 0.5048 0.7506 0.4779; 0.5054 0.9110 0.7426; 0.8310 0.2517 0.9631; 0.6703 0.1565 0.2349; 0.6689 0.9956 0.4734; 0.8329 0.2482 0.4810; 0.6633 0.1649 0.7114; 0.8335 0.4208 0.7200; 0.6630 0.4979 0.9930; 0.8403 0.7462 0.9632; 0.8416 0.9140 0.2326; 0.6650 0.5036 0.4510; 0.8372 0.7418 0.4798; 0.6689 0.6689 0.7419; 0.8363 0.9128 0.7128", "Hf": "0.3305 0.0107 0.9694; 0.3316 0.9998 0.4741; 0.5066 0.4110 0.7250; 0.3286 0.6727 0.1918; 0.3328 0.4985 0.4486; 0.3331 0.6710 0.7611; 0.6749 0.0036 0.9721; 0.8375 0.4135 0.2248; 0.6669 0.6775 0.1964", "N": "0.0004 0.0006 0.2251; 0.1598 0.2484 0.2241; 0.9976 0.1639 0.4800; 0.1539 0.4139 0.4768; 0.9972 0.0001 0.7211; 0.1657 0.2472 0.7223; 0.9937 0.1692 0.9662; 0.1625 0.4132 0.9690; 0.0060 0.5062 0.2187; 0.1606 0.7584 0.2401; 0.9991 0.6643 0.4734; 0.1609 0.9169 0.4751; 0.9992 0.4990 0.7269; 0.1632 0.7544 0.7045; 0.9957 0.6583 0.9687; 0.1561 0.9308 0.9703; 0.3283 0.9996 0.2204; 0.5016 0.2297 0.2265; 0.3309 0.1770 0.4693; 0.5096 0.4149 0.4871; 0.3326 0.0008 0.7268; 0.5010 0.2396 0.7236; 0.3332 0.1841 0.9778; 0.5021 0.4168 0.9593; 0.3174 0.4987 0.2317; 0.4964 0.7622 0.2425; 0.3345 0.6698 0.4642; 0.5067 0.9184 0.4757; 0.3265 0.4945 0.7252; 0.5079 0.7526 0.7042; 0.3330 0.6501 0.9734; 0.5015 0.9229 0.9723; 0.6719 0.9927 0.2170; 0.8332 0.2370 0.2291; 0.6663 0.1631 0.4722; 0.8328 0.4159 0.4659; 0.6711 0.9992 0.7299; 0.8300 0.2523 0.7163; 0.6657 0.1775 0.9747; 0.8318 0.4128 0.9806; 0.6720 0.5054 0.2220; 0.8465 0.7543 0.2204; 0.6702 0.6658 0.4706; 0.8335 0.9135 0.4749; 0.6762 0.5048 0.7241; 0.8365 0.7499 0.7248; 0.6763 0.6622 0.9747; 0.8426 0.9102 0.9714"}}, "notes_on_the_results": {"doubts": ["In LDA, the reversed state of the route by the layered hexagonal structure had 1 of its 24 columns turn back. It ended with a mean buckling of 0.53 Å the reversed way, 2 columns flat, and its atoms 0.10 Å rms sideways from their sites."]}, "run_times": ["one route's r²SCAN+rVV10 relaxations and elastic bands in our DFT code, with starts and steps from PET-MAD (93 atoms): 944 s on 8 vCPUs (Intel Xeon).", "a search for paths with PET-MAD, and its r²SCAN+rVV10 saddles in our DFT code, 2 runs (93 atoms): 1,621 to 4,553 s each on 16 vCPUs (AMD EPYC, Intel Xeon).", "r²SCAN+rVV10 single points in our DFT code, with a search for lower electronic states and Bader charges (93 atoms): 3,208 s on 8 vCPUs (Intel Xeon).", "the phases, bands and saddle relaxed again in r²SCAN, in our DFT code, with steps from PET-MAD (93 atoms): 2,007 s on 8 vCPUs (Intel Xeon).", "r²SCAN single points in our DFT code, with a search for lower electronic states (93 atoms): 660 s on 8 vCPUs (Intel Xeon).", "the phases, bands and saddle relaxed again in PBEsol, in our DFT code, with steps from PET-MAD (93 atoms): 919 s on 8 vCPUs (Intel Xeon).", "PBEsol single points in our DFT code, with a search for lower electronic states (93 atoms): 318 s on 8 vCPUs (Intel Xeon).", "the phases, bands and saddle relaxed again in LDA, in our DFT code, with steps from PET-MAD (93 atoms): 551 s on 8 vCPUs (Intel Xeon).", "LDA single points in our DFT code, with a search for lower electronic states (93 atoms): 111 s on 8 vCPUs (AMD EPYC).", "HSE06 single points in our DFT code, with a search for lower electronic states (93 atoms): 3,787 s on 16 vCPUs (Intel Xeon).", "r²SCAN+rVV10 single points in our DFT code, with a search for lower electronic states and Berry phases (93 atoms): 412 s on 16 vCPUs (AMD EPYC).", "r²SCAN single points in our DFT code, with a search for lower electronic states and Berry phases (93 atoms): 1,602 s on 8 vCPUs (Intel Xeon).", "PBEsol single points in our DFT code, with a search for lower electronic states and Berry phases (93 atoms): 336 s on 8 vCPUs (Intel Xeon)."]}